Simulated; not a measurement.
{"formula": "Sc4BiSb2Se", "space_group": "P2/m", "property": "Mössbauer parameters", "of": {"nucleus": "121Sb"}, "method": {"name": "r²SCAN", "program": "dft", "known_error": "In our tests its isomer shifts missed 16 measured ones by 0.5 mm/s on average, and its quadrupole couplings missed 83 measured ones of various elements, three of them Sb's, by 10% in the median."}, "notes": ["The parameters are for atoms at rest. Velocities are for the γ ray of 37.13 keV. The coupling is eQVzz, for the ground level's tabulated quadrupole moment Q of −543 mb (Stone, IAEA, INDC(NDS)-0833, 2021). A site's number counts its element's sites in the structure's order.", "The isomer shift is against InSb, from the density at the nucleus by a straight line that is fitted to the measured shifts of 16 sites. In our tests that line put InSb itself at +0.47 mm/s, and not at zero. How well it ranks similar crystals hasn't been tested.", "Spin–orbit coupling is left out, which can move the gradients at and beside Bi and Sb. In our tests it moved some heavy elements' by next to nothing, and Bi's in Bi₂Se₃ by over half.", "Where the asymmetry is near 1, the signs and Vzz's axis say little."], "caution": "Some of these results are doubtful; see the notes after them.", "structure": {"cell": {"a": 7.125, "b": 4.111, "c": 7.134, "beta": 109.38}, "sites": [["Sc", "2m", 0.2473, 0, 0.7426], ["Sc", "2n", 0.2513, 0.5, 0.2582], ["Bi", "1a", 0, 0, 0], ["Sb", "1e", 0.5, 0.5, 0], ["Sb", "1g", 0.5, 0, 0.5], ["Se", "1f", 0, 0.5, 0.5]], "relaxed_in": "r²SCAN", "starting_structure": "a calculated one from the Alexandria database"}, "values": {"sites": {"Sb1": {"isomer_shift_mm_per_s": 1.4, "quadrupole_coupling_mm_per_s": 0.13, "Vzz_1e21_V_per_m2": -0.31, "asymmetry": 0.1, "Vzz_axis": "at 45° to its shortest bond (to Sc)"}, "Sb2": {"isomer_shift_mm_per_s": 1.5, "quadrupole_coupling_mm_per_s": -0.12, "Vzz_1e21_V_per_m2": 0.28, "asymmetry": 0.85, "Vzz_axis": "at 39° to its shortest bond (to Sc)"}}, "mean_isomer_shift_mm_per_s": 1.45}, "ground_state": {"method": "r²SCAN", "program": "dft", "energy_above_hull_meV_per_atom": 33, "magnetic_order": "none"}, "notes_on_the_results": {"notes": ["At Sb1, a coarser mesh of k-points changes the quadrupole coupling by 0.02 mm/s.", "At Sb2, a coarser mesh of k-points changes the quadrupole coupling by 0.02 mm/s.", "By Löwdin's projections, Sb1's valence shell holds 1.61 s and 4.09 p electrons, of which the p orbital along the axis of Vzz holds 1.38 electrons, and the two across it 1.36 each on average; Sb2's valence shell holds 1.58 s and 4.12 p electrons, of which the p orbital along the axis of Vzz holds 1.39 electrons, and the two across it 1.37 each on average. These counts move charge from anions to cations, so they compare only between sites with like neighbours, and to about 0.03 electron. In our tests an imbalance of under 0.2 electron followed the gradient poorly. In a few test crystals an s electron was worth about −19 mm/s of shift, and a p electron +1."]}, "run_times": {"this_property": ["r²SCAN single point with electric field gradients, 2 runs (8 atoms): 17 s (960 k-points) and 37 s (1,920 k-points) on 16 vCPUs (AMD EPYC).", "r²SCAN single point (8 atoms, 420 k-points): 14 s on 16 vCPUs (AMD EPYC).", "Together these used 18 vCPU-minutes."]}}